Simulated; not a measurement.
{"formula": "PNF2", "space_group": "Cmc2_1", "property": "point defect", "of": {"defect": "C on N's site"}, "method": {"name": "r²SCAN+rVV10 supercell at one k-point, searched from several starting structures in PBEsol, relaxed in VASP, given its energies by single points in our DFT code, corrected for its size, and set against HSE06's band edges", "program": "VASP 6.6.1 for the supercells' structures, with our DFT code for their energies, our DFT code for the band edges and the permittivity, and pydefect 0.10.1 for the correction", "known_error": "Twenty-four acceptors' levels were 0.26 eV from measured ones on average, and mostly too deep; formation energies were 0.5 eV off for Schottky and Frenkel pairs, nearly all in halides, and a like calculation of neutral oxygen vacancies was 0.8 eV off. All those tests but the oxygen vacancies' had VASP's energies for the supercells, and not our DFT code's. The cells weren't relaxed again in our DFT code, which would usually change the energies only slightly. A capture's relaxation and emission peak are more sensitive to that."}, "notes": ["Charges from +1 to −1 were calculated, in a supercell of 64 atoms whose images lie 9.8 Å apart. There, at one mean-value k-point, away from Γ, VASP relaxed ten defect structures with PBEsol, and then, with r²SCAN+rVV10, the best at each charge that the defect held. A relaxation stops, often at its first step in the second functional, once it is predicted to gain under 4 meV more in the first or 8 meV in the second, and that gain is counted. One that runs out of steps may have up to 50 meV left. The size correction (after Kumagai and Oba) uses a static permittivity of 2.6 to 4.9 by axis.", "The remaining notes are on the crystal's structure and ground state.", "The gap of a halide in r²SCAN+rVV10 is typically 25 to 35% too narrow, by our tests."], "caution": "Some of these results are doubtful; see the notes after them.", "values": {"host_band_gap_eV": 7.66, "stable_charges": [1, 0, -1], "transition_levels": [{"charges": "+1/0", "above_valence_band_eV": 0.72, "below_conduction_band_eV": 6.94}, {"charges": "0/-1", "above_valence_band_eV": 3.58, "below_conduction_band_eV": 4.08}], "formation_energy_with_fermi_level_at_valence_band_top_eV": {"+1": null, "0": 2.97, "-1": 6.55}, "formation_energy_with_fermi_level_in_mid_gap_eV": 2.72, "growth_for_these_energies": {"favours_the_defect": "most", "chemical_potentials_from_elements_at_0_K_eV": {"C": 0.0, "N": -1.07}, "in_equilibrium_with": ["elemental C", "elemental P", "solid PF₅ from the Materials Project"]}, "unpaired_electrons": {"+1": null, "0": 1, "-1": 0}, "capture_of_a_carrier": {"charge_before": 0, "captures": "electron", "zero_phonon_line_eV": 4.08, "relaxation_energy_eV": 1.18, "mean_phonon_energy_meV": 98, "huang_rhys_factor": null, "classical_barrier_to_nonradiative_capture_eV": 1.78, "emission_peak_if_radiative_eV": 2.9, "emission_width_at_300_K_eV": 0.82}}, "structure": {"cell": {"a": 8.373, "b": 5.143, "c": 4.907}, "sites": [["P", "4a", 0, 0.144, 0], ["N", "4a", 0, 0.0999, 0.3135], ["F", "8b", 0.1399, 0.3279, 0.9304]], "relaxed_in": "r²SCAN+rVV10", "starting_structure": "a calculated one from the Materials Project"}, "ground_state": {"method": "r²SCAN+rVV10", "program": "our DFT code", "energy_above_hull_meV_per_atom": 0, "magnetic_order": "none"}, "notes_on_the_results": {"notes": ["Aligned by the mean electrostatic potential, HSE06's valence-band top lies 0.71 eV below r²SCAN+rVV10's, and its conduction-band bottom 0.42 eV above r²SCAN+rVV10's, whose gap is 6.52 eV with the supercell's settings. Unless it is said below, a deep level stays put while those edges move, so its depth changes by that edge's shift.", "The formation energies and levels are from single points in our DFT code with r²SCAN+rVV10, at the same k-point, on the structures that VASP relaxed: the perfect cell's and the defect's at charges of +1, 0 and −1. The elements' energies are our DFT code's too, as the chemical potentials are. The structures, the spins, the orbitals that decide which states count and the relaxation that follows a capture are VASP's. So are r²SCAN's own gap and band edges above, and the energy by which the perfect crystal traps a carrier, which therefore compares only roughly with the energies here.", "At a charge of −1, it has 2 P at 1.59 Å, where N had 2 P at 1.55 Å. At a charge of 0, with one unpaired electron and 73% of the atoms' spin on one C, it has 2 P at 1.65 Å, where N had 2 P at 1.55 Å, and lies 0.4 Å off the site. At a charge of +1, it has 2 P at 1.67 Å, where N had 2 P at 1.55 Å, and lies 0.9 Å off the site.", "At a charge of 0 the defect can capture an electron from the conduction-band bottom, which frees 4.08 eV. The atoms then move, by 4.2 amu^½ Å in mass-weighted distance, and give 1.18 eV to phonons, so the emission peaks at 2.90 eV. Of that relaxation, 0.30 eV is the correction for the cell's size, mostly for the ions' polarisation beyond it. The motion and its forces are only those within the cell. By the forces that set off that motion, the phonons' mean energy is 98 meV, and so the Huang–Rhys factor is 12. That makes the band 0.80 eV wide at half its height in the cold, and 0.82 eV at 300 K. The two states' parabolas cross 1.8 eV up, which is the classical barrier to capture without light. Any error in HSE06's gap passes into these energies. Stiff modes rule the phonons' mean energy, and far softer ones the atoms' motion, so that Huang–Rhys factor can't be trusted. The electron is taken from its band's edge, though by this method it first traps itself in this crystal, by 1.86 eV, which would lower the zero-phonon line by as much. In our tests in GaN, this method's emission peaks were 0.15 to 0.9 eV too low.", "F₂ and N₂ are taken as no richer than at 1000 K and 1 bar, and all else is at 0 K. With the Fermi level less than 1.11 eV below the conduction-band bottom its energy is below zero, so it would form until it had pushed the Fermi level back.", "By this method, the last hole at a charge of +1 is bound hardly more deeply, if at all, than one that traps itself in the perfect crystal, which gains 0.67 eV with its self-interaction avoided. So it may belong or pass to the host, and that charge may not be stable. Only the nearest neighbours are listed, so longer bonds may be left out. HSE06 often makes so wide a gap too narrow, by a few tenths of an eV or, in the widest, by over 2 eV, so levels may lie further from one edge or both than is given, and one just inside the true gap may be missed. The edges' error also passes into the formation energies of charged states, and of those with a shallow or localised carrier.", "With two or more holes, this defect may have a lower structure than the search found, since the atoms around it can then bond or move in more ways than were tried. So the values that this is likeliest to change aren't given, and the others are for the structures that were found."]}, "run_times": {"this_property": ["Our DFT code, r²SCAN single point, 2 runs (8 atoms): 6 s (96 k-points) and 10 s (392 k-points) on 4 vCPUs (AMD EPYC).", "Our DFT code, r²SCAN single point with band energies, 2 runs (8 atoms, 96 k-points): 6 s (bands at 12 k-points) and 12 s (bands at 113 k-points) on 4 vCPUs (AMD EPYC).", "Our DFT code, HSE06 single point with band energies (8 atoms, 64 k-points, bands at 3 k-points): 26 s on 16 vCPUs (AMD EPYC).", "Our DFT code, r²SCAN single point with band energies (8 atoms, 180 k-points, bands at 4 k-points): 5 s on 4 vCPUs (AMD EPYC).", "Our DFT code, r²SCAN DFPT Γ-point phonons, permittivity and Born charges with their ground state (8 atoms, 96 k-points, further k-points of its own for the field's response): 13 s on 16 vCPUs (AMD EPYC).", "pydefect, finite-size charge corrections, 11 runs: 2 to 3 s each on 4 vCPUs (AMD EPYC), summing to 23 s.", "Our DFT code, r²SCAN+rVV10 single point, 4 runs (64 atoms, 1 k-point): from 19 s (charged cell) to 42 s (spin-polarised) on 4 vCPUs (Intel Xeon), summing to 1.9 min.", "Our DFT code, r²SCAN+rVV10 single point with band energies (8 atoms, 180 k-points, bands at 4 k-points): 10 s on 4 vCPUs (Intel Xeon).", "Its runs, timed or not, include those on the perfect crystal, and any on an element, but not those behind its hull of competing phases."]}}